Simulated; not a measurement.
{"material": "monolayer antimonene on CoSi₂(111)", "family": "contacts to monolayer semiconductors", "design": {"channel": "antimonene", "contact": "CoSi2", "face": null}, "system": "monolayer antimonene on CoSi₂(111)", "channel": "antimonene", "contact": "CoSi₂", "contact_structure": "fluorite", "contact_face": "(111)", "method": "One unstrained sheet on a slab of the contact, relaxed in r²SCAN+rVV10 by our DFT code, with 0.1 eV of Gaussian smearing, from a structure that the learned potential PET-MAD had chosen and relaxed. The free sheet's HSE06 band edges, with spin–orbit shifts from r²SCAN in VASP, are placed by the electrostatic potential at the sheet's innermost atoms. The values are the cells' weighted mean.", "check_against_measurements": {"summary": "Against published spectra of 18 monolayers on clean conductors (such as those of Bruix et al.), hole barriers were 0.20 eV off (root mean square, and 0.64 at worst), and the change from one channel to another 0.13 eV off, while three monolayer transistors' electron barriers (Xing et al. and Liu et al.) were 0.16 to 0.63 eV under the calculated ones. The change from one contact to another is much less sure: in those spectra it was 0.23 eV off, no better than predicting no change (0.20), and in devices, mostly of thicker flakes that were calculated as one sheet, it was 0.34 eV off against 0.42, a gain that rests on one laboratory's series, with only 5 of 14 large calculated changes measured at half their size or more. One more measured contact gave no result, as its relaxation didn't settle. A later comparison, with one spectrum each of MoSSe, WSSe, PtTe₂, phosphorene, arsenene and PbI₂ (such as that of Sakano et al.), was worse: their hole barriers were 0.38 eV off (0.73 for phosphorene), and a change of channel 0.41 eV, against 0.73 for predicting none. Beyond those, only the dichalcogenides of Mo and W, PtSe₂, InSe and GaSe were compared. The other properties, the metallic compounds and most of the other contacts weren't.", "properties": {"electron barrier": {"bar": "missed, with an error of 0.23 eV in a change of contact in spectra, against 0.20 for predicting no change, though it met the bar in devices and, over all the spectra, for a change of channel", "least_change_taken_as_resolved": "0.45 eV"}, "hole barrier": {"bar": "missed, with an error of 0.23 eV in a change of contact in spectra, against 0.20 for predicting no change, though it met the bar in devices and, over all the spectra, for a change of channel", "least_change_taken_as_resolved": "0.45 eV"}}, "failed": {"a barrier's change between two contacts, against spectra": "an error in a change of 0.23 eV, against a bar of 0.40 and 0.20 for predicting no change, though it beat that against devices"}}, "limits": "This is an ideal, clean and static contact to an undoped sheet, unlike a metal that is evaporated straight onto one. The free sheet's edges are moved rigidly, which leaves out the contact's screening of the gap and the mixing of their states. Barriers read from transistors can be far lower. Only pure Fe, Co and Ni have spin, and no charge density wave is looked for, though a contact's free top layer can relax into one. The sheet can shift one thin slab's work function by up to about 0.3 eV.", "definitions": "The electron barrier is the sheet's conduction edge less the Fermi level, and the hole barrier the Fermi level less its valence edge. The spacing is between the two facing planes of atoms. The work of separation parts the two without letting either relax.", "free_sheet": {"structure": "buckled honeycomb", "lattice_A": [4.071, 4.071], "ionisation_energy_eV": 4.9, "electron_affinity_eV": 3.431}, "values": {"electron_barrier_eV": 1.052, "hole_barrier_eV": 0.418, "work_function_of_slab_underside_eV": 5.022, "vacuum_level_change_on_adding_sheet_eV": -0.489, "rigid_work_of_separation_J_per_m2": 0.428, "spacing_between_outer_planes_A": 2.852}, "cells": [{"contact_thickness": "9 planes", "contact_strains": [-0.0433, -0.0433], "area_A2": 100.45, "weight": 0.5, "values": {"electron_barrier_eV": 1.071, "hole_barrier_eV": 0.398, "work_function_of_slab_underside_eV": 5.03, "vacuum_level_change_on_adding_sheet_eV": -0.477, "rigid_work_of_separation_J_per_m2": 0.429, "spacing_between_outer_planes_A": 2.841}, "largest_force_eV_per_A": 0.03, "structure_from_learned_potential": {"cell_A": [[-2.035, 10.576, 0.0], [-8.141, -7.051, 0.0], [0.0, 0.0, 26.793]], "symbols": ["Sb", "Sb", "Sb", "Sb", "Sb", "Sb", "Sb", "Sb", "Sb", "Sb", "Sb", "Sb", "Sb", "Sb", "Si", "Si", "Si", "Si", "Si", "Si", "Si", "Si", "Si", "Co", "Co", "Co", "Co", "Co", "Co", "Co", "Co", "Co", "Si", "Si", "Si", "Si", "Si", "Si", "Si", "Si", "Si", "Si", "Si", "Si", "Si", "Si", "Si", "Si", "Si", "Si", "Co", "Co", "Co", "Co", "Co", "Co", "Co", "Co", "Co", "Si", "Si", "Si", "Si", "Si", "Si", "Si", "Si", "Si", "Si", "Si", "Si", "Si", "Si", "Si", "Si", "Si", "Si", "Co", "Co", "Co", "Co", "Co", "Co", "Co", "Co", "Co", "Si", "Si", "Si", "Si", "Si", "Si", "Si", "Si", "Si"], "positions_A": [[-10.764, 0.338, 18.091], [-8.778, 1.492, 19.793], [-12.912, 3.862, 18.095], [-10.831, 4.991, 19.721], [-8.775, 3.802, 18.1], [-6.738, 4.953, 19.79], [-10.803, 7.34, 18.091], [-8.79, 8.507, 19.766], [-4.716, 3.836, 18.092], [-2.665, 5.022, 19.71], [-6.753, 7.297, 18.15], [-4.701, 8.544, 19.725], [-8.796, 10.87, 18.131], [-6.774, 12.07, 19.773], [-1.369, 7.044, 14.835], [-4.082, 4.686, 14.825], [-0.683, 3.528, 14.861], [-6.785, 2.348, 14.824], [-3.378, 1.171, 14.827], [0.011, -0.001, 14.826], [-6.11, -1.161, 14.81], [-4.749, 8.22, 14.783], [-7.472, 5.887, 14.808], [-2.709, 3.128, 14.126], [-5.411, 0.79, 14.107], [-2.02, -0.4, 14.102], [-8.148, -1.568, 14.124], [-4.756, -2.731, 14.092], [-3.403, 6.637, 14.1], [-7.472, -5.084, 14.119], [-6.12, 4.311, 14.108], [-8.82, 1.945, 14.114], [-2.033, 5.084, 13.232], [-4.746, 2.749, 13.234], [-1.355, 1.567, 13.232], [-7.457, 0.389, 13.237], [-4.062, -0.777, 13.228], [-2.708, 8.604, 13.232], [-6.792, -3.129, 13.231], [-5.437, 6.265, 13.228], [-8.151, 3.915, 13.237], [-8.82, 1.958, 11.793], [-3.392, 6.659, 11.793], [-8.141, -1.567, 11.793], [-6.106, 4.309, 11.793], [-2.714, 3.134, 11.793], [-7.463, -5.092, 11.793], [-5.428, 0.783, 11.793], [-2.035, -0.392, 11.793], [-4.749, -2.742, 11.793], [-2.035, 5.092, 10.914], [-4.749, 2.742, 10.914], [-1.357, 1.567, 10.914], [-7.463, 0.392, 10.914], [-4.071, -0.783, 10.914], [-2.714, 8.617, 10.914], [-6.784, -3.134, 10.914], [-5.428, 6.267, 10.914], [-8.141, 3.917, 10.914], [-1.357, 7.05, 10.039], [-4.071, 4.7, 10.039], [-0.678, 3.525, 10.039], [-6.784, 2.35, 10.039], [-3.392, 1.175, 10.039], [0.0, 0.0, 10.039], [-6.106, -1.175, 10.039], [-4.749, 8.226, 10.039], [-7.463, 5.875, 10.039], [-8.141, 3.917, 8.596], [-2.714, 8.617, 8.596], [-7.463, 0.392, 8.596], [-5.428, 6.267, 8.596], [-2.035, 5.092, 8.596], [-6.784, -3.134, 8.596], [-4.749, 2.742, 8.596], [-1.357, 1.567, 8.596], [-4.071, -0.783, 8.596], [-1.357, 7.05, 7.709], [-4.071, 4.7, 7.709], [-0.678, 3.525, 7.709], [-6.784, 2.35, 7.709], [-3.392, 1.175, 7.709], [0.0, 0.0, 7.709], [-6.106, -1.175, 7.709], [-4.749, 8.226, 7.709], [-7.463, 5.875, 7.709], [-8.82, 1.958, 7.0], [-3.392, 6.659, 7.0], [-8.141, -1.567, 7.0], [-6.106, 4.309, 7.0], [-2.714, 3.134, 7.0], [-7.463, -5.092, 7.0], [-5.428, 0.783, 7.0], [-2.035, -0.392, 7.0], [-4.749, -2.742, 7.0]]}, "structure_after_dft": {"cell_A": [[-2.035, 10.576, 0.0], [-8.141, -7.051, 0.0], [0.0, 0.0, 26.793]], "symbols": ["Sb", "Sb", "Sb", "Sb", "Sb", "Sb", "Sb", "Sb", "Sb", "Sb", "Sb", "Sb", "Sb", "Sb", "Si", "Si", "Si", "Si", "Si", "Si", "Si", "Si", "Si", "Co", "Co", "Co", "Co", "Co", "Co", "Co", "Co", "Co", "Si", "Si", "Si", "Si", "Si", "Si", "Si", "Si", "Si", "Si", "Si", "Si", "Si", "Si", "Si", "Si", "Si", "Si", "Co", "Co", "Co", "Co", "Co", "Co", "Co", "Co", "Co", "Si", "Si", "Si", "Si", "Si", "Si", "Si", "Si", "Si", "Si", "Si", "Si", "Si", "Si", "Si", "Si", "Si", "Si", "Co", "Co", "Co", "Co", "Co", "Co", "Co", "Co", "Co", "Si", "Si", "Si", "Si", "Si", "Si", "Si", "Si", "Si"], "positions_A": [[-10.674, 0.26, 17.758], [-8.801, 1.36, 19.631], [-13.025, 3.795, 17.773], [-10.9, 4.794, 19.417], [-8.754, 3.641, 17.904], [-6.762, 4.855, 19.6], [-10.848, 7.202, 17.893], [-8.697, 8.365, 19.346], [-4.784, 3.682, 17.906], [-2.712, 4.976, 19.407], [-6.779, 7.018, 17.696], [-4.758, 8.378, 19.204], [-8.845, 10.822, 17.86], [-6.832, 11.914, 19.58], [-1.365, 7.047, 15.001], [-4.073, 4.659, 14.996], [-0.683, 3.544, 15.108], [-6.782, 2.356, 14.923], [-3.378, 1.179, 15.02], [0.036, 0.001, 14.977], [-6.121, -1.148, 14.961], [-4.738, 8.236, 14.916], [-7.49, 5.875, 14.978], [-2.684, 3.121, 14.208], [-5.394, 0.8, 14.194], [-2.006, -0.38, 14.188], [-8.16, -1.574, 14.208], [-4.76, -2.724, 14.186], [-3.407, 6.624, 14.194], [-7.491, -5.06, 14.21], [-6.122, 4.334, 14.193], [-8.82, 1.935, 14.194], [-2.037, 5.08, 13.294], [-4.738, 2.764, 13.308], [-1.353, 1.568, 13.28], [-7.446, 0.383, 13.306], [-4.053, -0.771, 13.303], [-2.711, 8.596, 13.306], [-6.793, -3.123, 13.298], [-5.442, 6.276, 13.293], [-8.163, 3.922, 13.312], [-8.82, 1.958, 11.867], [-3.392, 6.659, 11.867], [-8.141, -1.567, 11.867], [-6.106, 4.309, 11.867], [-2.714, 3.134, 11.867], [-7.463, -5.092, 11.867], [-5.428, 0.783, 11.867], [-2.035, -0.392, 11.867], [-4.749, -2.742, 11.867], [-2.035, 5.092, 10.972], [-4.749, 2.742, 10.972], [-1.357, 1.567, 10.972], [-7.463, 0.392, 10.972], [-4.071, -0.783, 10.972], [-2.714, 8.617, 10.972], [-6.784, -3.134, 10.972], [-5.428, 6.267, 10.972], [-8.141, 3.917, 10.972], [-1.357, 7.05, 10.075], [-4.071, 4.7, 10.075], [-0.678, 3.525, 10.075], [-6.784, 2.35, 10.075], [-3.392, 1.175, 10.075], [0.0, 0.0, 10.075], [-6.106, -1.175, 10.075], [-4.749, 8.226, 10.075], [-7.463, 5.875, 10.075], [-8.141, 3.917, 8.642], [-2.714, 8.617, 8.642], [-7.463, 0.392, 8.642], [-5.428, 6.267, 8.642], [-2.035, 5.092, 8.642], [-6.784, -3.134, 8.642], [-4.749, 2.742, 8.642], [-1.357, 1.567, 8.642], [-4.071, -0.783, 8.642], [-1.357, 7.05, 7.741], [-4.071, 4.7, 7.741], [-0.678, 3.525, 7.741], [-6.784, 2.35, 7.741], [-3.392, 1.175, 7.741], [0.0, 0.0, 7.741], [-6.106, -1.175, 7.741], [-4.749, 8.226, 7.741], [-7.463, 5.875, 7.741], [-8.82, 1.958, 6.971], [-3.392, 6.659, 6.971], [-8.141, -1.567, 6.971], [-6.106, 4.309, 6.971], [-2.714, 3.134, 6.971], [-7.463, -5.092, 6.971], [-5.428, 0.783, 6.971], [-2.035, -0.392, 6.971], [-4.749, -2.742, 6.971]]}}, {"contact_thickness": "12 planes", "contact_strains": [-0.0433, -0.0433], "area_A2": 100.45, "weight": 0.5, "values": {"electron_barrier_eV": 1.033, "hole_barrier_eV": 0.437, "work_function_of_slab_underside_eV": 5.013, "vacuum_level_change_on_adding_sheet_eV": -0.501, "rigid_work_of_separation_J_per_m2": 0.427, "spacing_between_outer_planes_A": 2.864}, "largest_force_eV_per_A": 0.031, "structure_from_learned_potential": {"cell_A": [[-2.035, 10.576, 0.0], [-8.141, -7.051, 0.0], [0.0, 0.0, 29.976]], "symbols": ["Sb", "Sb", "Sb", "Sb", "Sb", "Sb", "Sb", "Sb", "Sb", "Sb", "Sb", "Sb", "Sb", "Sb", "Si", "Si", "Si", "Si", "Si", "Si", "Si", "Si", "Si", "Co", "Co", "Co", "Co", "Co", "Co", "Co", "Co", "Co", "Si", "Si", "Si", "Si", "Si", "Si", "Si", "Si", "Si", "Si", "Si", "Si", "Si", "Si", "Si", "Si", "Si", "Si", "Co", "Co", "Co", "Co", "Co", "Co", "Co", "Co", "Co", "Si", "Si", "Si", "Si", "Si", "Si", "Si", "Si", "Si", "Si", "Si", "Si", "Si", "Si", "Si", "Si", "Si", "Si", "Co", "Co", "Co", "Co", "Co", "Co", "Co", "Co", "Co", "Si", "Si", "Si", "Si", "Si", "Si", "Si", "Si", "Si", "Si", "Si", "Si", "Si", "Si", "Si", "Si", "Si", "Si", "Co", "Co", "Co", "Co", "Co", "Co", "Co", "Co", "Co", "Si", "Si", "Si", "Si", "Si", "Si", "Si", "Si", "Si"], "positions_A": [[-8.095, 5.02, 21.275], [-6.044, 6.206, 22.893], [-10.13, 8.484, 21.343], [-8.082, 9.726, 22.927], [-6.013, 8.576, 21.279], [-4.022, 9.727, 22.976], [-8.157, 12.088, 21.285], [-6.072, 13.223, 22.903], [-2.003, 8.525, 21.321], [0.018, 9.731, 22.959], [-4.016, 12.036, 21.282], [-1.978, 13.184, 22.972], [-6.041, 15.574, 21.275], [-4.031, 16.738, 22.957], [-1.359, 7.064, 17.992], [-4.075, 4.704, 18.041], [-0.687, 3.536, 17.989], [-6.77, 2.346, 18.007], [-3.382, 1.174, 18.006], [-0.001, -0.002, 18.005], [-6.106, -1.181, 17.964], [-4.761, 8.22, 18.017], [-7.474, 5.862, 18.007], [-2.723, 3.141, 17.302], [-5.412, 0.775, 17.285], [-2.036, -0.405, 17.298], [-8.148, -1.556, 17.275], [-4.759, -2.764, 17.284], [-3.398, 6.658, 17.307], [-7.477, -5.09, 17.291], [-6.102, 4.304, 17.309], [-8.803, 1.966, 17.29], [-2.043, 5.097, 16.413], [-4.748, 2.742, 16.413], [-1.367, 1.565, 16.418], [-7.455, 0.398, 16.41], [-4.065, -0.797, 16.414], [-2.708, 8.616, 16.419], [-6.793, -3.136, 16.41], [-5.425, 6.26, 16.414], [-8.138, 3.924, 16.416], [-8.82, 1.958, 14.974], [-3.392, 6.659, 14.974], [-8.141, -1.567, 14.974], [-6.106, 4.309, 14.974], [-2.714, 3.134, 14.974], [-7.463, -5.092, 14.974], [-5.428, 0.783, 14.974], [-2.035, -0.392, 14.974], [-4.749, -2.742, 14.974], [-2.035, 5.092, 14.101], [-4.749, 2.742, 14.101], [-1.357, 1.567, 14.101], [-7.463, 0.392, 14.101], [-4.071, -0.783, 14.101], [-2.714, 8.617, 14.101], [-6.784, -3.134, 14.101], [-5.428, 6.267, 14.101], [-8.141, 3.917, 14.101], [-1.357, 7.05, 13.229], [-4.071, 4.7, 13.229], [-0.678, 3.525, 13.229], [-6.784, 2.35, 13.229], [-3.392, 1.175, 13.229], [0.0, 0.0, 13.229], [-6.106, -1.175, 13.229], [-4.749, 8.226, 13.229], [-7.463, 5.875, 13.229], [-8.141, 3.917, 11.788], [-2.714, 8.617, 11.788], [-7.463, 0.392, 11.788], [-5.428, 6.267, 11.788], [-2.035, 5.092, 11.788], [-6.784, -3.134, 11.788], [-4.749, 2.742, 11.788], [-1.357, 1.567, 11.788], [-4.071, -0.783, 11.788], [-1.357, 7.05, 10.911], [-4.071, 4.7, 10.911], [-0.678, 3.525, 10.911], [-6.784, 2.35, 10.911], [-3.392, 1.175, 10.911], [0.0, 0.0, 10.911], [-6.106, -1.175, 10.911], [-4.749, 8.226, 10.911], [-7.463, 5.875, 10.911], [-8.82, 1.958, 10.039], [-3.392, 6.659, 10.039], [-8.141, -1.567, 10.039], [-6.106, 4.309, 10.039], [-2.714, 3.134, 10.039], [-7.463, -5.092, 10.039], [-5.428, 0.783, 10.039], [-2.035, -0.392, 10.039], [-4.749, -2.742, 10.039], [-5.428, -4.7, 8.598], [-8.141, -7.05, 8.598], [-6.784, 2.35, 8.598], [-2.714, -2.35, 8.598], [-1.357, 7.05, 8.598], [-6.106, -1.175, 8.598], [-4.071, 4.7, 8.598], [-0.678, 3.525, 8.598], [-3.392, 1.175, 8.598], [-8.82, 1.958, 7.708], [-3.392, 6.659, 7.708], [-8.141, -1.567, 7.708], [-6.106, 4.309, 7.708], [-2.714, 3.134, 7.708], [-7.463, -5.092, 7.708], [-5.428, 0.783, 7.708], [-2.035, -0.392, 7.708], [-4.749, -2.742, 7.708], [-8.141, 3.917, 7.0], [-2.714, 8.617, 7.0], [-7.463, 0.392, 7.0], [-5.428, 6.267, 7.0], [-2.035, 5.092, 7.0], [-6.784, -3.134, 7.0], [-4.749, 2.742, 7.0], [-1.357, 1.567, 7.0], [-4.071, -0.783, 7.0]]}, "structure_after_dft": {"cell_A": [[-2.035, 10.576, 0.0], [-8.141, -7.051, 0.0], [0.0, 0.0, 29.976]], "symbols": ["Sb", "Sb", "Sb", "Sb", "Sb", "Sb", "Sb", "Sb", "Sb", "Sb", "Sb", "Sb", "Sb", "Sb", "Si", "Si", "Si", "Si", "Si", "Si", "Si", "Si", "Si", "Co", "Co", "Co", "Co", "Co", "Co", "Co", "Co", "Co", "Si", "Si", "Si", "Si", "Si", "Si", "Si", "Si", "Si", "Si", "Si", "Si", "Si", "Si", "Si", "Si", "Si", "Si", "Co", "Co", "Co", "Co", "Co", "Co", "Co", "Co", "Co", "Si", "Si", "Si", "Si", "Si", "Si", "Si", "Si", "Si", "Si", "Si", "Si", "Si", "Si", "Si", "Si", "Si", "Si", "Co", "Co", "Co", "Co", "Co", "Co", "Co", "Co", "Co", "Si", "Si", "Si", "Si", "Si", "Si", "Si", "Si", "Si", "Si", "Si", "Si", "Si", "Si", "Si", "Si", "Si", "Si", "Co", "Co", "Co", "Co", "Co", "Co", "Co", "Co", "Co", "Si", "Si", "Si", "Si", "Si", "Si", "Si", "Si", "Si"], "positions_A": [[-8.18, 4.942, 21.122], [-6.103, 6.221, 22.62], [-10.187, 8.284, 20.953], [-8.159, 9.637, 22.454], [-5.941, 8.565, 20.988], [-4.057, 9.659, 22.85], [-8.27, 12.095, 21.008], [-6.141, 13.103, 22.642], [-2.066, 8.543, 21.092], [-0.049, 9.647, 22.795], [-4.005, 11.942, 21.126], [-2.016, 13.153, 22.826], [-6.093, 15.501, 21.105], [-3.971, 16.677, 22.602], [-1.372, 7.073, 18.157], [-4.074, 4.721, 18.308], [-0.705, 3.532, 18.178], [-6.765, 2.347, 18.237], [-3.362, 1.179, 18.184], [-0.002, 0.001, 18.136], [-6.098, -1.171, 18.123], [-4.764, 8.224, 18.208], [-7.466, 5.835, 18.205], [-2.744, 3.162, 17.408], [-5.402, 0.789, 17.39], [-2.038, -0.412, 17.396], [-8.15, -1.55, 17.384], [-4.764, -2.778, 17.395], [-3.412, 6.658, 17.41], [-7.48, -5.072, 17.398], [-6.081, 4.294, 17.409], [-8.786, 1.976, 17.398], [-2.047, 5.103, 16.49], [-4.748, 2.741, 16.471], [-1.378, 1.573, 16.5], [-7.448, 0.403, 16.489], [-4.069, -0.807, 16.494], [-2.698, 8.612, 16.495], [-6.8, -3.128, 16.483], [-5.429, 6.253, 16.484], [-8.132, 3.938, 16.495], [-8.82, 1.958, 15.072], [-3.392, 6.659, 15.072], [-8.141, -1.567, 15.072], [-6.106, 4.309, 15.072], [-2.714, 3.134, 15.072], [-7.463, -5.092, 15.072], [-5.428, 0.783, 15.072], [-2.035, -0.392, 15.072], [-4.749, -2.742, 15.072], [-2.035, 5.092, 14.168], [-4.749, 2.742, 14.168], [-1.357, 1.567, 14.168], [-7.463, 0.392, 14.168], [-4.071, -0.783, 14.168], [-2.714, 8.617, 14.168], [-6.784, -3.134, 14.168], [-5.428, 6.267, 14.168], [-8.141, 3.917, 14.168], [-1.357, 7.05, 13.238], [-4.071, 4.7, 13.238], [-0.678, 3.525, 13.238], [-6.784, 2.35, 13.238], [-3.392, 1.175, 13.238], [0.0, 0.0, 13.238], [-6.106, -1.175, 13.238], [-4.749, 8.226, 13.238], [-7.463, 5.875, 13.238], [-8.141, 3.917, 11.844], [-2.714, 8.617, 11.844], [-7.463, 0.392, 11.844], [-5.428, 6.267, 11.844], [-2.035, 5.092, 11.844], [-6.784, -3.134, 11.844], [-4.749, 2.742, 11.844], [-1.357, 1.567, 11.844], [-4.071, -0.783, 11.844], [-1.357, 7.05, 10.915], [-4.071, 4.7, 10.915], [-0.678, 3.525, 10.915], [-6.784, 2.35, 10.915], [-3.392, 1.175, 10.915], [0.0, 0.0, 10.915], [-6.106, -1.175, 10.915], [-4.749, 8.226, 10.915], [-7.463, 5.875, 10.915], [-8.82, 1.958, 10.01], [-3.392, 6.659, 10.01], [-8.141, -1.567, 10.01], [-6.106, 4.309, 10.01], [-2.714, 3.134, 10.01], [-7.463, -5.092, 10.01], [-5.428, 0.783, 10.01], [-2.035, -0.392, 10.01], [-4.749, -2.742, 10.01], [-5.428, -4.7, 8.594], [-8.141, -7.05, 8.594], [-6.784, 2.35, 8.594], [-2.714, -2.35, 8.594], [-1.357, 7.05, 8.594], [-6.106, -1.175, 8.594], [-4.071, 4.7, 8.594], [-0.678, 3.525, 8.594], [-3.392, 1.175, 8.594], [-8.82, 1.958, 7.679], [-3.392, 6.659, 7.679], [-8.141, -1.567, 7.679], [-6.106, 4.309, 7.679], [-2.714, 3.134, 7.679], [-7.463, -5.092, 7.679], [-5.428, 0.783, 7.679], [-2.035, -0.392, 7.679], [-4.749, -2.742, 7.679], [-8.141, 3.917, 6.909], [-2.714, 8.617, 6.909], [-7.463, 0.392, 6.909], [-5.428, 6.267, 6.909], [-2.035, 5.092, 6.909], [-6.784, -3.134, 6.909], [-4.749, 2.742, 6.909], [-1.357, 1.567, 6.909], [-4.071, -0.783, 6.909]]}}], "run_times": ["starting structure from the learned potential PET-MAD, 2 runs (95 to 122 atoms): 77 to 78 s each on 16 vCPUs (AMD EPYC).", "r²SCAN+rVV10 relaxation in our DFT code (95 atoms): 490 s on 16 vCPUs (AMD EPYC).", "r²SCAN+rVV10 single point in our DFT code, 2 runs (95 to 122 atoms): 151 to 319 s each on 60 vCPUs (AMD EPYC, Intel Xeon).", "r²SCAN+rVV10 single points on the whole and its two parts in our DFT code (95 atoms): 192 s on 16 vCPUs (AMD EPYC).", "r²SCAN+rVV10 relaxation in our DFT code (122 atoms): 514 s on 60 vCPUs (Intel Xeon).", "r²SCAN+rVV10 single points on the whole and its two parts in our DFT code (122 atoms): 188 s on 60 vCPUs (Intel Xeon)."]}